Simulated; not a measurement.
{"formula": "DyNi(SO4)(OH)3", "space_group": "Pnma", "property": "effective masses", "method": {"name": "r²SCAN+U without spin–orbit coupling or phonons, as the bare bands' conductivity masses, averaged over each edge's carriers at 300 K", "program": "Our DFT code and BoltzTraP2 26.3.1"}, "notes": ["A carrier's mass is the harmonic mean over directions.", "The distance to the next band is the least at one k-point, among the states within 0.1 eV of the edge.", "Real 4f levels, which are left out, can lie within the gap, and then take the place of a band edge.", "The moments are held in their order, which a real crystal may have lost at 300 K. Another order, even of nearly the same energy, can halve or double a heavy mass.", "Values are capped at 50 mₑ. A heavier mass is only rough, and the interpolation's noise can make it far too light.", "These masses can depend strongly on the U, and with the same U two codes differed by a quarter in one of our tests. Real carriers in such a crystal may hop as small polarons, which are left out.", "Coordinates of k are in the reciprocal axes of the conventional cell.", "The remaining notes are on the crystal's structure and ground state.", "Dy is calculated as trivalent, with its 4f electrons held in the core, so their moment and levels are left out. Its PAW file is pslibrary's, regenerated with an added f projector that was set by agreement with VASP.", "In our tests on oxides of divalent Mn or Ni, the gap in r²SCAN with a U was mostly too narrow, by up to 1.8 eV.", "r²SCAN+U can choose the wrong magnetic order, or give one to a crystal that really has none."], "caution": "Some of these results are doubtful; see the notes after them.", "structure": {"cell": {"a": 6.951, "b": 7.236, "c": 10.291}, "sites": [["Dy", "4c", 0.2395, 0.25, 0.197], ["Ni", "4a", 0, 0, 0], ["H", "4c", 0.2301, 0.25, 0.9256], ["H", "8d", 0.0231, 0.0486, 0.7623], ["S", "4c", 0.1199, 0.25, 0.5544], ["O", "4c", 0.0511, 0.25, 0.4171], ["O", "4c", 0.127, 0.25, 0.9896], ["O", "4c", 0.4595, 0.25, 0.8527], ["O", "8d", 0.0466, 0.5667, 0.8079], ["O", "8d", 0.2368, 0.0816, 0.5762]], "relaxed_in": "r²SCAN+U (U = 2.4 eV on Ni)", "starting_structure": "a measured one from the Crystallography Open Database"}, "values": {"electron_mass_mₑ": "over 50", "electron_masses_by_direction_mₑ": {"along a": 44, "along b": "over 50", "along c": "over 50"}, "electron_density_of_states_mass_mₑ": 27, "effective_density_of_conduction_states_at_300_K_per_cm3": 3.4e+21, "conduction_bottom_at": "zone-boundary point k = (0.5, 0.5, 0)", "distance_to_the_next_conduction_band_of_its_spin_eV": 0.0, "hole_mass_mₑ": 10, "hole_masses_by_direction_mₑ": {"along b": 4.4, "along c": 29, "along a": 30}, "hole_density_of_states_mass_mₑ": 11, "effective_density_of_valence_states_at_300_K_per_cm3": 9.2e+20, "valence_top_at": "Γ", "distance_to_the_next_valence_band_of_its_spin_eV": 0.0}, "ground_state": {"method": "r²SCAN+U", "program": "our DFT code", "energy_above_hull_meV_per_atom": 0, "magnetic_order_without_4f_moments": "antiferromagnetic"}, "notes_on_the_results": {"notes": ["Electrons, whose edge lies at the zone-boundary point k = (0.5, 0.5, 0): 43.5 mₑ along a, 74 along b and 81 along c, with a harmonic mean of 62. Their density-of-states mass, with all bands and valleys, is 26.5 mₑ. Two bands of one spin meet at the edge, to within 5 meV.", "The remaining notes are on the crystal's structure and ground state.", "Learned potentials relaxed some other structures of this formula and put them higher, and DFT didn't calculate them, so one may still be lower."], "on_the_method": {"known_error": "We have no test on magnets or on bands as narrow as its electrons' and holes', whose masses depend strongly on the functional and the U, and whose real carriers often hop as small polarons."}}, "run_times": {"this_property": ["Our DFT code, r²SCAN+U single point with band energies, 6 runs (52 atoms, 90 k-points, spin-polarised): from 37 s (bands at 1 k-point) to 2.8 min (bands at 320 k-points) on 16 vCPUs (AMD EPYC), summing to 9.9 min.", "BoltzTraP2, band interpolation and Boltzmann transport (52 atoms, 12 bands, 266 irreducible k-points): 4 s on 4 vCPUs (AMD EPYC).", "Together these used 2.6 vCPU-hours."]}}